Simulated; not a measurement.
{"formula": "Na2VO2(PO4)", "space_group": "P2_1/c", "property": "refractive index and optical absorption", "method": {"name": "r²SCAN by independent particles, moved to HSE06's gap, without excitons, local fields, phonons or spin–orbit coupling", "program": "dft", "known_error": "In our tests on 54 crystals with direct gaps over 1.2 eV, it missed the refractive index measured below the gap by 3% on average, while Abbe numbers were about a quarter too high, and absorption near the edge was often only half the measured."}, "notes": ["The onsets share the error of HSE06's gap. In our tests on 35 oxides of early transition metals to which it gave over 4 eV, HSE06's gap was always wider than the measured one, mostly an edge of absorption, by 1.0 eV on average.", "Coordinates of k are in the reciprocal axes of the conventional cell.", "The remaining notes are on the crystal's structure and ground state.", "In a chromate or an alkali metal's vanadate, the gap in r²SCAN can be too wide, as four were by 15 to 23% in our tests."], "values": {"refractive_index_at_long_wavelengths": 1.7, "electronic_permittivity": 2.89, "refractive_index_at_589_nm": 1.73, "refractive_index_at_589_nm_by_polarisation": {"along b": 1.71, "at 12° from a": 1.72, "at 41° from c": 1.76}, "birefringence_at_long_wavelengths": 0.045, "birefringence_at_589_nm": 0.051, "abbe_number": 33, "onset_of_direct_absorption_at_1_per_μm_eV": 5.13, "onset_above_band_gap_eV": 0.09, "onset_of_direct_absorption_at_10_per_μm_eV": 5.42, "direct_absorption_at_589_nm_per_μm": 0, "efficiency_of_an_ideal_solar_cell_0.5_μm_thick_by_direct_absorption_percent": 0.0}, "structure": {"cell": {"a": 6.15, "b": 12.471, "c": 8.052, "beta": 119.2}, "sites": [["Na", "4e", 0.1032, 0.1429, 0.4214], ["Na", "4e", 0.258, 0.0762, 0.0683], ["V", "4e", 0.4131, 0.7176, 0.6227], ["P", "4e", 0.2159, 0.6116, 0.8051], ["O", "4e", 0.0793, 0.5067, 0.7443], ["O", "4e", 0.0983, 0.6961, 0.6429], ["O", "4e", 0.2291, 0.6543, 0.9899], ["O", "4e", 0.3129, 0.2259, 0.2619], ["O", "4e", 0.4062, 0.6448, 0.453], ["O", "4e", 0.4815, 0.608, 0.8231]], "relaxed_in": "r²SCAN", "starting_structure": "a measured one from the Crystallography Open Database"}, "ground_state": {"method": "r²SCAN", "program": "dft", "energy_above_hull_meV_per_atom": 0, "magnetic_order": "none"}, "notes_on_the_results": {"notes": ["Every transition is moved up by 1.38 eV, which makes the least direct gap 5.04 eV, as in HSE06. That is also its band gap.", "The transition across r²SCAN's least direct gap, at the zone-boundary point k = (0.5, 0, 0), is forbidden or nearly so: its Kane energy 2|p|²/m is under 0.01 eV. The first transition at that point whose mean Kane energy is 1 eV or more lies 1.48 eV higher.", "Some polarisation reaches 1 per μm at 5.09 eV, and at 5.19 eV all of them do, a spread of 0.09 eV. The first polarisation lies perpendicular to the bc plane and the last along b, 90° apart.", "Up to 12 eV, the mean ε₂, smoothed by 0.1 eV, has 5 peaks, of which the lowest in energy and the most prominent are 1.5 at 5.6 eV, 3.8 at 6.8 eV, 3.0 at 7.9 eV and 3.0 at 9.6 eV."]}, "run_times": {"this_property": ["HSE06 single point with band energies (40 atoms, 12 k-points, bands at 6 k-points): 46 s on 16 vCPUs (AMD EPYC).", "r²SCAN single point with independent-particle optics (40 atoms, 40 k-points, 281 bands, k·p interpolation between the k-points): 56 s on 16 vCPUs (AMD EPYC).", "r²SCAN single point with independent-particle optics (40 atoms, 40 k-points, 1 k-point for the optics, 88 empty bands): 30 s on 16 vCPUs (AMD EPYC).", "Together these used 35 vCPU-minutes."]}}